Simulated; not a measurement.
{"formula": "YNi2B2", "space_group": "C2/c", "property": "optical response and colour of a metal", "method": {"name": "r²SCAN", "program": "dft", "known_error": "In our tests on 21 metals, its reflectance near 633 nm missed the measured one by 4 percentage points in the median, but by 19 to 28 in copper, TiN and AuAl₂, and in an earlier test by 38 in VN."}, "notes": ["The spectrum is that of independent particles, without local fields or spin–orbit coupling. The free electrons' damping isn't calculated, but taken as 0.1 eV. The transitions between bands are smeared by 0.1 eV, and their lifetimes, which would smooth peaks and dips, are left out.", "A reflectance is a flat surface's at normal incidence, and the colour is that of its mirror reflection in daylight. They and ε are means over polarisations. The film is free-standing and has that mean ε, and the sunlight is AM1.5G. The sphere is far smaller than the wavelength, and a value for a range is a mean over photon energy.", "The lowest plasmon is taken as the first energy at which ε₁ rises through zero with an ε₂ under 2, or under 5 if that zero is sharp. The strongest peak of energy loss can lie far higher. Over 8 eV ε₁ often grazes zero, so the plasmon can be many eV wide, and another zero could have counted. Its energy hasn't been tested against measurement."], "structure": {"cell": {"a": 8.372, "b": 5.286, "c": 6.796, "beta": 126.97}, "sites": [["Y", "4e", 0, 0.1181, 0.25], ["Ni", "8f", 0.125, 0.406, 0.7005], ["B", "8f", 0.1708, 0.3258, 0.0265]], "relaxed_in": "r²SCAN", "starting_structure": "a calculated one from the Materials Project"}, "values": {"unscreened_plasma_energy_of_free_electrons_eV": 3.44, "least_unscreened_plasma_energy_over_polarisations_eV": 2.59, "polarisation_of_plasmon_and_onset": "in the direction in which the crystal conducts best", "lowest_plasmon_eV": 16.59, "interband_onset_eV": null, "reflectance_percent": {"450 nm": 44, "550 nm": 52, "633 nm": 51, "650 nm": 52}, "permittivity_at_633_nm": {"ε1": -0.37, "ε2": 15}, "interband_ε2": {"0.5 eV": 57, "0.75 eV": 42, "1 eV": 31, "1.25 eV": 23, "1.5 eV": 22, "2 eV": 15, "3 eV": 11, "5 eV": 6.7}, "plasmonic_quality_−ε1/ε2_at_633_nm": 0.02, "colour_CIELAB": {"L*": 76, "a*": -2, "b*": 6, "C*": 6}, "sunlight_absorbed_by_an_opaque_piece_percent": 44, "daylight_through_a_10_nm_film_percent": 29, "width_of_hyperbolic_range_eV": 0.0, "absorption_of_a_small_sphere_in_water_um2_per_um3": {"400 to 700 nm": 20, "700 to 1350 nm": 6.1}, "mean_interband_ε2_from_800_to_2500_nm": 33}, "ground_state": {"method": "r²SCAN", "program": "dft", "energy_above_hull_meV_per_atom": 0, "magnetic_order": "none"}, "notes_on_the_results": {"notes": ["The free electrons' plasma energy is 3.44 eV (4.0 along b, 3.6 at 16° from a and 2.6 at 53° from c). The plasmon is given for light polarised in the direction in which the crystal conducts best. That polarisation's ε₁ first rises through zero at 2.49 eV, but with an ε₂ of 10 that is too damped to count as a plasmon. The lowest zero that is sharp, or has little loss, is the plasmon at 16.59 eV.", "For light polarised in the direction in which the crystal conducts best, the ε₂ of the transitions between bands is already over 1 at 0.3 eV, the lowest energy that is looked at, so no onset is given. A clear window, in which it stays under 1 just above the plasmon, is looked for only where the plasmon lies under 5 eV.", "At 633 nm, by axis, ε is −4.5 + 15i at 23° from a, −1.5 + 12i along b and 5.0 + 18i at 60° from c. Depending on the polarisation, the reflectance runs from 48 to 55%, a contrast of 7 points.", "The absorption of a small sphere of it in water has no strong, clear peak between 0.5 and 5 eV, but rises to 50 μm² per μm³ by 5 eV. The sphere's plasmon needs ε₁ near −3.5 and a small ε₂.", "From 5.12 eV to 8 eV, the highest that is looked at, ε₁ is negative for one polarisation and positive for another, and that is the widest of several such stretches. But to count as hyperbolic it has to be larger in size than ε₂ in both, and no such range is 0.05 eV wide. Within that stretch it comes nearest at 7.28 eV, where ε is −1.2 + 5.4i at 26° from c and 1.5 + 6.0i along b."]}, "run_times": {"this_property": ["r²SCAN single point with independent-particle optics (10 atoms, 480 k-points, 70 empty bands): 63 min on 4 vCPUs (Intel Xeon)."]}}